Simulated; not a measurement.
{"series": "Ta(CH3)3Cl* → Ta(CH3)3* + Cl*, on the clean faces of conductors", "what_changes": "the face", "about": "These values are gathered from the members' own records, and the series may have further members that aren't given here. A pair of members is compared in the methods that have both. The methods disagree on it if two put it in opposite orders, each by more than any stated margin, and it's otherwise too close to tell if one is within that margin. Signs are counted likewise. A percentage is null where the mean size is within the margin. Agreement between methods doesn't show that they're right.", "quantities": [{"quantity": "the reaction's energy, in eV", "methods_and_checks": ["Plane-wave PAW DFT. rev-vdW-DF2 made the structures and vibrations, from starts that learned potentials proposed, and r²SCAN+rVV10, optB88-vdW and RPBE are single points on those structures. optB88-vdW is close kin to rev-vdW-DF2, so their agreement shows little, and RPBE has no dispersion, so it binds large fragments too weakly. A star marks what is adsorbed. Each fragment is alone in its cell on a clean face, where a film that grows is crowded and rough. Energies are electronic, with no zero-point energy unless they say so. Against 9 binding energies of H, O and small molecules on Ru, Rh and Ir, derived from measurements, the mean absolute error was 0.33 eV (29% of the mean size) in rev-vdW-DF2, 0.49 (43%) in r²SCAN+rVV10, 0.33 (29%) in optB88-vdW and 0.29 (25%) in RPBE. In rev-vdW-DF2, all of them were too strong. RPBE's error is mostly that of NH₃ and two alkanes, which it binds too weakly or not at all. In rev-vdW-DF2, 7 differences between them of over 0.2 eV (0.61 on average) were 25% off, and 100% had the right sign. So rev-vdW-DF2 missed our pass mark (0.2 eV and 25%, with differences under 50% off and 85% right in sign). Trends between faces are barely tested. No measured case had a halogen, a precursor or a large ligand, or was on Mo or a compound. In all 26 whole reactions that were checked against tabulated enthalpies (of metal halides, carbonyls and RuO₄), all four methods put the way from the gaseous precursor to the film too far uphill, by a mean 1.6 to 1.9 eV a molecule (47% to 57% of the mean size). Their spread doesn't show this error, and how it's shared among the steps is unknown."], "members": [{"member": "Al₃Ta(110)", "rev-vdW-DF2": 0.33, "r²SCAN+rVV10": 0.39, "optB88-vdW": 0.3, "RPBE": 0.12}, {"member": "TaSi₂(10-12)", "note": "Ta(CH3)3* moves an atom of the slab by 0.77 Å, so it doesn't simply lie on the face as that was cut.", "rev-vdW-DF2": -0.64, "r²SCAN+rVV10": -0.84, "optB88-vdW": -0.6, "RPBE": -0.54}, {"member": "ε-TaN(10-11)", "rev-vdW-DF2": -0.53, "r²SCAN+rVV10": -0.51, "optB88-vdW": -0.52, "RPBE": -0.42}], "agreement": {"margin": 0.05, "all methods but RPBE": {"on_each_member's_sign": {"agree": 3, "disagree": 0}, "on_each_pair's_order": {"agree": 3, "disagree": 0}}, "all methods": {"on_each_member's_sign": {"agree": 3, "disagree": 0}, "on_each_pair's_order": {"agree": 3, "disagree": 0}}, "r²SCAN+rVV10 against rev-vdW-DF2": {"on_each_member's_sign": {"agree": 3, "disagree": 0}, "on_each_pair's_order": {"agree": 3, "disagree": 0}, "mean_difference": -0.04, "mean_absolute_difference_as_percent_of_the_mean_size": 18.7, "mean_absolute_difference_in_changes_between_members_as_percent_of_their_mean_size": 26.8}, "optB88-vdW against rev-vdW-DF2": {"on_each_member's_sign": {"agree": 3, "disagree": 0}, "on_each_pair's_order": {"agree": 3, "disagree": 0}, "mean_difference": 0.00667, "mean_absolute_difference_as_percent_of_the_mean_size": 5.3, "mean_absolute_difference_in_changes_between_members_as_percent_of_their_mean_size": 7.2}, "RPBE against rev-vdW-DF2": {"on_each_member's_sign": {"agree": 3, "disagree": 0}, "on_each_pair's_order": {"agree": 3, "disagree": 0}, "mean_difference": 0.0, "mean_absolute_difference_as_percent_of_the_mean_size": 28.0, "mean_absolute_difference_in_changes_between_members_as_percent_of_their_mean_size": 33.0}}}, {"quantity": "the barrier, as the rise from the reactants to the highest of them, the top and the products, in eV", "methods_and_checks": ["Plane-wave PAW DFT. rev-vdW-DF2 made the structures and vibrations, from starts that learned potentials proposed, and r²SCAN+rVV10, optB88-vdW and RPBE are single points on those structures. optB88-vdW is close kin to rev-vdW-DF2, so their agreement shows little, and RPBE has no dispersion, so it binds large fragments too weakly. A star marks what is adsorbed. Each fragment is alone in its cell on a clean face, where a film that grows is crowded and rough. Energies are electronic, with no zero-point energy unless they say so. Against 15 barriers of small molecules on Ru, Rh, Ir and NiAl, derived from measurements (three are those of functionals that match molecular beams, one of them RPBE), the mean absolute error was 0.41 eV (46% of the mean size) in rev-vdW-DF2, 0.50 (55%) in r²SCAN+rVV10, 0.35 (39%) in optB88-vdW and 0.16 (18%) in RPBE. On average rev-vdW-DF2 put the 7 from the gas 0.56 eV (77%) too low, the 5 splittings on the surface 0.29 eV (31%) too low and the 3 recombinations 0.28 eV (22%) too high. In rev-vdW-DF2, 29 differences between them of over 0.2 eV (0.87 on average) were 58% off, and 86% had the right sign. So rev-vdW-DF2 missed our pass mark (0.2 eV and 25%, with differences under 50% off and 85% right in sign). RPBE met it. Trends between faces are barely tested. No measured case had a halogen, a precursor or a large ligand, or was on Mo or a silicide. In all 26 whole reactions that were checked against tabulated enthalpies (of metal halides, carbonyls and RuO₄), all four methods put the way from the gaseous precursor to the film too far uphill, by a mean 1.6 to 1.9 eV a molecule (47% to 57% of the mean size). Their spread doesn't show this error, and how it's shared among the steps is unknown."], "members": [{"member": "Al₃Ta(110)", "rev-vdW-DF2": 0.52, "r²SCAN+rVV10": 0.56, "optB88-vdW": 0.49, "RPBE": 0.42}, {"member": "TaSi₂(10-12)", "note": "Ta(CH3)3* moves an atom of the slab by 0.77 Å, so it doesn't simply lie on the face as that was cut.", "rev-vdW-DF2": 0.35, "r²SCAN+rVV10": 0.35, "optB88-vdW": 0.37, "RPBE": 0.7}, {"member": "ε-TaN(10-11)", "rev-vdW-DF2": 0.09, "r²SCAN+rVV10": 0.12, "optB88-vdW": 0.16, "RPBE": 0.4}], "agreement": {"margin": 0.05, "all methods but RPBE": {"on_each_member's_sign": {"agree": 3, "disagree": 0}, "on_each_pair's_order": {"agree": 3, "disagree": 0}}, "all methods": {"on_each_member's_sign": {"agree": 3, "disagree": 0}, "on_each_pair's_order": {"agree": 1, "disagree": 1, "too_close_to_tell": 1}}, "r²SCAN+rVV10 against rev-vdW-DF2": {"on_each_member's_sign": {"agree": 3, "disagree": 0}, "on_each_pair's_order": {"agree": 3, "disagree": 0}, "mean_difference": 0.0233, "mean_absolute_difference_as_percent_of_the_mean_size": 7.3, "mean_absolute_difference_in_changes_between_members_as_percent_of_their_mean_size": 9.3}, "optB88-vdW against rev-vdW-DF2": {"on_each_member's_sign": {"agree": 3, "disagree": 0}, "on_each_pair's_order": {"agree": 3, "disagree": 0}, "mean_difference": 0.02, "mean_absolute_difference_as_percent_of_the_mean_size": 12.5, "mean_absolute_difference_in_changes_between_members_as_percent_of_their_mean_size": 23.3}, "RPBE against rev-vdW-DF2": {"on_each_member's_sign": {"agree": 3, "disagree": 0}, "on_each_pair's_order": {"agree": 1, "disagree": 1, "too_close_to_tell": 1}, "mean_difference": 0.187, "mean_absolute_difference_as_percent_of_the_mean_size": 79.2, "mean_absolute_difference_in_changes_between_members_as_percent_of_their_mean_size": 104.7}}}]}